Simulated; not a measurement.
{"property": "energy of a planar fault", "host": "RuTi", "host_structure": "B2", "fault": "antiphase boundary on (1 1 0), with a shift of 1/2[1 -1 1]", "series": ["The antiphase boundary on (1 1 0), with a shift of 1/2[1 -1 1] in B2 crystals", "Planar faults in B2 RuTi"], "definition": "The energy is the excess over the perfect crystal, for each unit of the fault's area.", "method": "r²SCAN, with plane waves and PAW, in a periodic cell of 22 atoms with no vacuum, and one fault in its 24 Å. The learned potential PET-MAD relaxed 4 shaken starts, and 4 in cells doubled in the plane. r²SCAN relaxed the ideal structure, the potential's lowest and a shake of the best, with the atoms and the cell's third vector free. No atom was added or removed. The plane waves faded out smoothly about a cutoff of 450 eV, with Gaussian smearing of 0.2 eV, and energies are taken to zero width. It was relaxed on 13×10×2 (generalised) k-points, and its energy is on 26×19×4 (generalised). The DFT code's search for lower electronic states ran on each final structure, and included magnetic ones. PBEsol, RPBE and LDA repeated it as single points on r²SCAN's structures, at 360, 360 and 360 eV. The structures were scaled by 0.993 for PBEsol, 1.011 for RPBE and 0.985 for LDA, which brings the pure host to that functional's own volume. There is no spin–orbit coupling, and no vibration or temperature. Neighbours are listed out to 3.24 Å, or to 1.22 times the nearest one's distance if that is more.", "known_errors": "This method missed its check against measurements. On 15 faults in eight ordered metals the median error was 41% (57 mJ/m²), 13 were too high, seven of them twofold or more, and only 52 of 75 pairs were in the right order. Cells half as long again moved 14 faults' energies by 1.2 mJ/m² (0.5%) on average, and at most by 9 (2.5%). A search with about three times the starts changed none of 19 boundaries drawn at random. A metal's expansion is an estimate, corrected by the finer mesh's stress and a guessed stiffness, and can differ by 0.05 Å from its relaxed structure's.", "fault_energy_mJ_per_m2": {"r2SCAN": 1391, "PBEsol": 1296, "RPBE": 1207, "LDA": 1324}, "agreement": "The methods agree on the sign. They span 184, or 14% of their mean size.", "at_the_fault_r2SCAN": {"energy_for_each_cell_of_the_plane_meV": 1154.5, "area_of_that_cell_ang2": 13.3, "on_the_coarser_mesh_mJ_per_m2": 1385, "expansion_along_the_normal_ang": 0.12, "nearest_inequivalent_atoms": [{"element": "Ru", "height_ang": -5.48, "neighbours_ang": "6 Ti at 2.655, 2 Ti at 2.665, 6 Ru at 3.065", "bader_charge_e": -1.44}, {"element": "Ti", "height_ang": -5.48, "neighbours_ang": "8 Ru at 2.654, 4 Ti at 3.066, 2 Ti at 3.075", "bader_charge_e": 1.44}, {"element": "Ru", "height_ang": -3.31, "neighbours_ang": "2 Ti at 2.637, 6 Ti at 2.655, 2 Ru at 3.056, 4 Ru at 3.066", "bader_charge_e": -1.41}, {"element": "Ti", "height_ang": -3.3, "neighbours_ang": "2 Ru at 2.633, 4 Ru at 2.655, 2 Ru at 2.665, 2 Ti at 3.041, 2 Ti at 3.066, 2 Ti at 3.075", "bader_charge_e": 1.44}, {"element": "Ru", "height_ang": -1.16, "neighbours_ang": "2 Ti at 2.633, 4 Ti at 2.655, 2 Ru at 2.781, 2 Ru at 3.056, 2 Ru at 3.066, 2 Ti at 3.182", "bader_charge_e": -1.33}, {"element": "Ti", "height_ang": -1.16, "neighbours_ang": "2 Ru at 2.637, 4 Ru at 2.655, 2 Ti at 2.796, 2 Ti at 3.041, 2 Ti at 3.066, 2 Ru at 3.182", "bader_charge_e": 1.29}]}, "starts_on_the_coarser_mesh_r2SCAN": [{"start": "the ideal structure", "atoms": 22, "energy_mJ_per_m2": 1385, "sideways_move_from_the_ideal_ang": 0.0, "ended": "as the one given"}, {"start": "the potential's lowest", "atoms": 22, "energy_mJ_per_m2": 1385, "sideways_move_from_the_ideal_ang": 0.0}, {"start": "a shake of the best", "atoms": 22, "energy_mJ_per_m2": 1385, "sideways_move_from_the_ideal_ang": 0.0}], "perfect_crystal_r2SCAN": {"space_group": "Pm-3m (221)", "unstrained_cell_to_which_the_indices_refer": {"a_ang": 3.066, "b_ang": 3.066, "c_ang": 3.066, "alpha": 90.0, "beta": 90.0, "gamma": 90.0}, "bulk_modulus_at_fixed_shape_and_sites_GPa": 229, "atoms": [{"element": "Ru", "neighbours_ang": "8 Ti at 2.655, 6 Ru at 3.066", "bader_charge_e": -1.44}, {"element": "Ti", "neighbours_ang": "8 Ru at 2.655, 6 Ti at 3.066", "bader_charge_e": 1.44}]}, "structure_r2SCAN": {"space_group": "Cmmm (65)", "cell_ang": [[3.066, 0.0, 0.0], [0.0, 4.336, 0.0], [-1.533, 0.0, 23.966]], "atoms_ang": ["Ru 0.000 2.168 1.020", "Ti 1.533 0.000 1.020", "Ru 0.000 0.000 3.189", "Ti 1.533 2.168 3.187", "Ru 0.000 2.168 5.355", "Ti 1.533 0.000 5.354", "Ru 0.000 0.000 7.521", "Ti 1.533 2.168 7.534", "Ru 0.000 2.168 9.675", "Ti 1.533 0.000 9.666", "Ru 1.533 2.168 11.995", "Ti 0.000 0.000 12.004", "Ru 1.533 0.000 14.149", "Ti 0.000 2.168 14.136", "Ru 1.533 2.168 16.315", "Ti 0.000 0.000 16.316", "Ru 1.533 0.000 18.481", "Ti 0.000 2.168 18.483", "Ru 1.533 2.168 20.650", "Ti 0.000 0.000 20.650", "Ru 1.533 0.000 22.818", "Ti 0.000 2.168 22.818"]}, "run_times": ["r²SCAN relaxation of the perfect crystal, in the DFT code (2 atoms): 17 s on 8 vCPUs (AMD EPYC).", "a search of a boundary's structures on the learned potential PET-MAD (22 atoms): 31 s on 16 vCPUs (AMD EPYC).", "r²SCAN relaxation of a fault, with single points of it and of the perfect crystal, in the DFT code (22 atoms): 1,167 s on 16 vCPUs (AMD EPYC 9755).", "PBEsol search for the perfect crystal's volume, in the DFT code (2 atoms): 9 s on 8 vCPUs (AMD EPYC 9755).", "PBEsol single points on r²SCAN's structures, in the DFT code (22 atoms): 375 s on 16 vCPUs (Intel Xeon 6975P-C).", "RPBE search for the perfect crystal's volume, in the DFT code (2 atoms): 14 s on 8 vCPUs (AMD EPYC 9755).", "RPBE single points on r²SCAN's structures, in the DFT code (22 atoms): 472 s on 16 vCPUs (AMD EPYC 9755).", "LDA search for the perfect crystal's volume, in the DFT code (2 atoms): 10 s on 8 vCPUs (AMD EPYC 9755).", "LDA single points on r²SCAN's structures, in the DFT code (22 atoms): 315 s on 16 vCPUs (AMD EPYC 9755)."]}